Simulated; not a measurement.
{"formula": "C16H20Cl2CuN4O10", "space_group": "P-1", "property": "effective masses", "method": {"name": "r²SCAN+rVV10 without spin–orbit coupling or phonons, as the bare bands' conductivity masses, averaged over each edge's carriers at 300 K", "program": "The DFT code and BoltzTraP2 26.3.1"}, "notes": ["A carrier's mass is the harmonic mean over directions.", "The distance to the next band is the least at one k-point, among the states within 0.1 eV of the edge.", "A density-of-states mass is that of one band with both spins which would hold as many carriers.", "The moments are held in their order, which a real crystal may have lost at 300 K. Another order, even of nearly the same energy, can halve or double a heavy mass.", "Values are capped at 50 mₑ. A heavier mass is only rough, and the interpolation's noise can make it far too light.", "Coordinates of k are in the reciprocal axes of the conventional cell.", "The remaining notes are on the crystal's structure and ground state.", "Without a U, the gap in r²SCAN+rVV10 of a compound with moments on an open d shell can be several times too narrow.", "r²SCAN+rVV10 can choose the wrong magnetic order, or give one to a crystal that really has none."], "caution": "Some of these results are doubtful; see the notes after them.", "structure": {"cell": {"a": 7.667, "b": 8.016, "c": 8.874, "alpha": 73.62, "beta": 72.94, "gamma": 76.21}, "sites": [["N", "2i", 0.0462, 0.1766, 0.0953], ["N", "2i", 0.28, 0.9443, 0.6292], ["H", "2i", 0.1168, 0.3501, 0.5134], ["H", "2i", 0.1323, 0.5786, 0.202], ["H", "2i", 0.1808, 0.5061, 0.7068], ["H", "2i", 0.2985, 0.2156, 0.4012], ["H", "2i", 0.3231, 0.1363, 0.9784], ["H", "2i", 0.3162, 0.8105, 0.8582], ["H", "2i", 0.3317, 0.9325, 0.5125], ["H", "2i", 0.3458, 0.3241, 0.5311], ["H", "2i", 0.3935, 0.3883, 0.0454], ["H", "2i", 0.3823, 0.6813, 0.7122], ["Cu", "1a", 0, 0, 0], ["C", "2i", 0.0645, 0.5826, 0.7749], ["C", "2i", 0.0922, 0.7278, 0.815], ["C", "2i", 0.1101, 0.4633, 0.1743], ["C", "2i", 0.2166, 0.2182, 0.0491], ["C", "2i", 0.2141, 0.1046, 0.6561], ["C", "2i", 0.2459, 0.2572, 0.5153], ["C", "2i", 0.2539, 0.3597, 0.0873], ["C", "2i", 0.2779, 0.7852, 0.7584], ["O", "2i", 0.1339, 0.133, 0.7941], ["O", "2i", 0.1794, 0.7487, 0.3967], ["O", "2i", 0.3149, 0.8088, 0.1136], ["O", "2i", 0.4226, 0.915, 0.2879], ["O", "2i", 0.4837, 0.6091, 0.2941], ["Cl", "2i", 0.3493, 0.7694, 0.2737]], "relaxed_in": "r²SCAN+rVV10", "starting_structure": "a measured one from the Crystallography Open Database"}, "values": {"electron_mass_mₑ": "over 50", "electron_masses_by_direction_mₑ": {"at 3° from b": 25, "at 11° from [10−1]": "over 50", "at 14° from [1−11]": "over 50"}, "electron_density_of_states_mass_mₑ": 11, "effective_density_of_conduction_states_at_300_K_per_cm3": 8.8e+20, "conduction_bottom_at": "zone-boundary point k = (0.5, 0.5, 0.5)", "distance_to_the_next_conduction_band_of_its_spin_eV": 1.7, "distance_to_the_conduction_bottom_of_the_other_spin_eV": 1.69, "hole_mass_mₑ": 40, "hole_masses_by_direction_mₑ": {"at 2° from b": 23, "at 6° from [10−1]": 40, "at 16° from [1−11]": "over 50"}, "hole_density_of_states_mass_mₑ": 8.2, "effective_density_of_valence_states_at_300_K_per_cm3": 5.9e+20, "valence_top_at": "zone-boundary point k = (0, 0, 0.5)", "distance_to_the_next_valence_band_of_its_spin_eV": 0.65, "distance_to_the_valence_top_of_the_other_spin_eV": 0.6}, "ground_state": {"method": "r²SCAN+rVV10", "program": "dft", "energy_above_hull_meV_per_atom": 500, "magnetic_order": "ferromagnetic", "kind_of_order_is_decided_in_this_method": false}, "notes_on_the_results": {"notes": ["Electrons, whose edge lies at the zone-boundary point k = (0.5, 0.5, 0.5): 25.3 mₑ at 3° from b, 150 at 11° from [10−1] and 390 at 14° from [1−11], with a harmonic mean of 61. Their density-of-states mass, that of one band with both spins which would hold as many carriers as all their valleys do, is 10.7 mₑ. At the edge's own wavevector, the next band of its spin lies 1.80 eV higher. Among the states within 0.1 eV of the edge, that vertical distance falls to about 1.70 eV. The other spin's edge lies about 1.69 eV higher.", "Holes, whose edge lies at the zone-boundary point k = (0, 0, 0.5): 23.2 mₑ at 2° from b, 40.2 at 6° from [10−1] and 160 at 16° from [1−11], with a harmonic mean of 40.4. Their density-of-states mass, that of one band with both spins which would hold as many carriers as all their valleys do, is 8.24 mₑ. At the edge's own wavevector, the next band of its spin lies 0.69 eV lower. Among the states within 0.1 eV of the edge, that vertical distance falls to about 0.65 eV. The other spin's edge lies about 0.60 eV lower.", "The gap of these bands, 1.77 eV, is well under HSE06's, 3.93, but HSE06 can overstate the gaps of such compounds, so either may be the nearer.", "The remaining notes are on the crystal's structure and ground state.", "The magnetic order is undecided, since the lowest states are too close to rank with confidence. The spins lie 7.7 Å or more apart and hardly couple, so they would be paramagnetic at all but the lowest temperatures."], "on_the_method": {"known_error": "We have no test on magnets or on crystals of molecules or on bands as narrow as its electrons' and holes', whose masses depend strongly on the functional, and whose real carriers often hop as small polarons."}}, "run_times": {"this_property": ["r²SCAN+rVV10 single point with band energies, 4 runs (53 atoms, 96 k-points, spin-polarised): from 56 s (bands at 62 k-points) to 1.9 min (bands at 320 k-points) on 16 vCPUs (AMD EPYC), summing to 5.6 min.", "BoltzTraP2, band interpolation and Boltzmann transport (53 atoms, 2 bands, 62 irreducible k-points): 3 s on 4 vCPUs (AMD EPYC).", "Together these used 90 vCPU-minutes."]}}